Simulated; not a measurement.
{"formula": "SrCoCuGe2", "space_group": "I-4m2", "property": "plasma frequency and Fermi velocity", "method": {"name": "r²SCAN", "program": "The DFT code and BoltzTraP2 26.3.1", "known_error": "In our tests on 28 metals, its plasma frequencies missed the measured ones by 13% in the median and were mostly too high, most of all in the magnets Fe and FeSn, at 1.7 and 2.6 times the measured."}, "notes": ["BoltzTraP2 interpolated the bands from 207 irreducible k-points. The sums over the Fermi surface are at 300 K, without spin–orbit coupling, averaged over magnetic domains. The plasma frequency is Drude's, unscreened. All electrons are taken to have one mean free path λ, which isn't calculated. Correlations that make electrons heavier are left out.", "These are the figures of the magnetic order that is given, and can change much with that order.", "The remaining notes are on the crystal's structure and ground state.", "r²SCAN puts the magnetic metals Cr, Fe and Co too low in energy beside many of their compounds, so one that has been made can seem unstable, most of all where that element is among its competing phases.", "r²SCAN can give a metal moments that are too large, or that the real one lacks, and can choose the wrong order."], "structure": {"cell": {"a": 4.175, "c": 10.446}, "sites": [["Sr", "2a", 0, 0, 0], ["Co", "2c", 0, 0.5, 0.25], ["Cu", "2d", 0, 0.5, 0.75], ["Ge", "4e", 0, 0, 0.367]], "relaxed_in": "r²SCAN", "starting_structure": "a calculated one from the Alexandria database"}, "values": {"plasma_frequency_eV": 2.72, "rms_fermi_velocity_1e5_m_per_s": 3.23, "resistivity_times_mean_free_path_1e-16_ohm_m2": 24.1, "lowest_plasma_frequency_eV": 2.69, "highest_plasma_frequency_eV": 2.78, "resistivity_times_mean_free_path_along_best_axis_1e-16_ohm_m2": 23.7, "resistivity_times_mean_free_path_along_worst_axis_1e-16_ohm_m2": 24.9}, "ground_state": {"method": "r²SCAN", "program": "dft", "energy_above_hull_meV_per_atom": 40, "magnetic_order": "antiferromagnetic"}, "notes_on_the_results": {"notes": ["The plasma frequency is 2.69 eV in the ab plane and 2.78 along c, with a root mean square of 2.72. On their own k-mesh, these sums have 0.49 states per eV and atom at the Fermi level.", "The resistivity times λ is 23.7 × 10⁻¹⁶ Ω m² in the ab plane and 24.9 along c, with a harmonic mean of 24.1."]}, "run_times": {"this_property": ["r²SCAN single point with band energies, 3 runs (10 atoms, 560 k-points, spin-polarised): from 33 s (bands at 84 k-points) to 64 s (bands at 320 k-points) on 16 vCPUs (AMD EPYC), summing to 2.3 min.", "BoltzTraP2, band interpolation and Boltzmann transport, 2 runs (10 atoms, 12 bands): 6 s (84 irreducible k-points) and 7 s (207 irreducible k-points) on 4 vCPUs (AMD EPYC).", "Together these used 37 vCPU-minutes."]}}